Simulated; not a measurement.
{"formula": "CaAu(SeO3)2", "space_group": "C2/c", "property": "electric field gradients and quadrupole couplings", "method": {"name": "r²SCAN", "program": "dft", "known_error": "These runs use the DFT code's usual PAW data, as the ground state did."}, "notes": ["The gradients are for atoms at rest. Vzz is the tensor's principal value of largest size. A coupling is the size of eQVzz/h, for the isotope's tabulated quadrupole moment Q (Stone, IAEA, INDC(NDS)-0833, 2021). A site's number counts its element's sites in the structure's order.", "Spin–orbit coupling is left out, which can move the gradients at and beside Au. In our tests it moved some heavy elements' by next to nothing, and Bi's in Bi₂Se₃ by over half.", "The gradients are those of the magnetic state, whose order, uneven filling of the orbitals or slight distortion can give a site a gradient or an asymmetry that the structure's symmetry forbids. Where it makes a site's atoms differ, the largest is given. An NQR line leaves out the hyperfine field of that order, which would split it.", "The remaining notes are on the crystal's structure and ground state.", "r²SCAN can choose the wrong magnetic order, or give one to a crystal that really has none."], "caution": "Some of these results are doubtful; see the notes after them.", "values": {"sites": {"Ca": {"Vzz_1e21_V_per_m2": -0.76, "asymmetry": 0.08, "isotope": "43Ca", "quadrupole_coupling_size_MHz": 0.755, "highest_NQR_line_MHz": 0.162}, "Au": {"Vzz_1e21_V_per_m2": 20.0, "asymmetry": 0.51, "Vzz_axis": "at 87° to its shortest bond (to O)", "isotope": "197Au", "quadrupole_coupling_size_MHz": 264, "highest_NQR_line_MHz": 138}, "Se": {"Vzz_1e21_V_per_m2": -35.6, "asymmetry": 0.17}, "O1": {"Vzz_1e21_V_per_m2": 12.2, "asymmetry": 0.86, "isotope": "17O", "quadrupole_coupling_size_MHz": 7.53, "highest_NQR_line_MHz": 2.04}, "O2": {"Vzz_1e21_V_per_m2": 11.9, "asymmetry": 0.81, "isotope": "17O", "quadrupole_coupling_size_MHz": 7.37, "highest_NQR_line_MHz": 2.01}, "O3": {"Vzz_1e21_V_per_m2": 14.0, "asymmetry": 0.17, "isotope": "17O", "quadrupole_coupling_size_MHz": 8.65, "highest_NQR_line_MHz": 2.58}}}, "structure": {"cell": {"a": 7.769, "b": 5.279, "c": 14.976, "beta": 92.55}, "sites": [["Ca", "4e", 0, 0.0724, 0.25], ["Au", "4a", 0, 0, 0], ["Se", "8f", 0.1341, 0.5024, 0.1084], ["O", "8f", -0.0315, 0.2101, 0.878], ["O", "8f", 0.0419, 0.2988, 0.4023], ["O", "8f", 0.2008, 0.4332, 0.2127]], "relaxed_in": "r²SCAN", "starting_structure": "a calculated one from the Open Quantum Materials Database"}, "ground_state": {"method": "r²SCAN", "program": "dft", "energy_above_hull_meV_per_atom": 88, "magnetic_order": "antiferromagnetic"}, "notes_on_the_results": {"notes": ["By Löwdin's projections in the DFT code, Au's d orbitals hold 9.34 electrons, and dxy + dx²−y² − (dxz + dyz)/2 − dz² is −0.42, with z along the axis of Vzz. These counts move charge from anions to cations, so they compare only between sites with like neighbours, and to about 0.03 electron. A positive imbalance makes Vzz more positive, but uneven p orbitals, which aren't counted, often outweigh it.", "The gradient at Au is less sure than the known error says. Those of linear gold(I) were 11 to 38% too small, and those of square-planar gold(III) up to 1.9 mm/s off, most of all where the measured one is near zero.", "Where the asymmetry is near 1, Vzz's sign and axis say little.", "The remaining notes are on the crystal's structure and ground state.", "Without a U, the gap in r²SCAN of a compound with moments on an open d shell can be several times too narrow."]}, "run_times": {"this_property": ["r²SCAN single point with electric field gradients (40 atoms, 64 k-points, spin-polarised): 2.2 min on 16 vCPUs (Intel Xeon).", "r²SCAN single point (40 atoms, 64 k-points, spin-polarised): 82 s on 16 vCPUs (AMD EPYC).", "Together these used 57 vCPU-minutes."]}}